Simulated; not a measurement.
{"material": "amorphous Si₆₇C₃₃ at 2.376 g/cm³", "nominal_atomic_percent": {"C": 33.0, "Si": 67.0}, "how_its_cells_were_made": "Learned potentials (NEPs) cooled 6 melts of about 100 atoms (starting temperature 3100 to 3600 K) at 28 to 120 K/ps, at the stated density. Of several coolings of each, the amorphous one of lowest energy was annealed by the learned potential PET-MAD. The amorphous ones were 6 from the NEP fitted to PBEsol. VASP, in r²SCAN+rVV10 without spin, then relaxed each glass's atoms at 0 K. Springs hindered gas molecules from forming while it was hot. The density is an input. So fast a quench leaves far more dangling bonds than a real film has, and the composition may really crystallise or unmix.", "cell": "Number 6 of 6. One cell's values scatter about the glass's.", "atoms_in_the_cell": {"C": 33, "Si": 67}, "structure": {"method": "A learned potential's quench, last relaxed in r²SCAN+rVV10 by our DFT code.", "cubic_cell_side_angstrom": 11.677, "positions_angstrom": {"C": [[7.5, 10.0, 8.52], [9.24, 9.42, 10.98], [5.94, 2.69, 9.67], [10.62, 10.58, 8.51], [9.71, 9.75, 5.57], [2.62, 10.81, 3.66], [3.59, 8.33, 9.0], [5.43, 0.62, 7.63], [9.41, 7.62, 8.02], [9.29, 11.38, 1.95], [8.59, 2.99, 11.24], [11.23, 3.89, 10.93], [8.54, 1.39, 8.49], [1.46, 3.06, 4.25], [11.14, 9.04, 2.87], [6.28, 7.03, 7.83], [10.5, 7.11, 5.11], [7.9, 5.47, 9.86], [10.67, 2.6, 2.13], [7.34, 11.6, 5.76], [2.3, 1.6, 1.8], [5.68, 1.88, 1.86], [8.5, 4.72, 6.97], [5.12, 9.51, 6.41], [0.34, 1.75, 8.68], [7.34, 0.15, 11.1], [10.52, 0.71, 11.04], [0.78, 10.7, 1.23], [2.0, 0.69, 6.25], [7.45, 8.46, 5.65], [0.68, 9.71, 5.72], [4.53, 5.33, 9.77], [0.01, 0.44, 3.92]], "Si": [[4.02, 4.14, 6.77], [10.85, 4.53, 2.55], [3.29, 3.8, 4.17], [0.41, 6.43, 5.87], [7.98, 6.22, 8.19], [1.92, 8.3, 5.66], [9.21, 8.03, 6.17], [9.14, 11.26, 0.04], [10.73, 0.99, 5.54], [3.6, 8.83, 7.18], [8.44, 1.4, 5.18], [7.36, 0.04, 7.71], [4.02, 1.95, 2.71], [5.7, 8.21, 4.99], [7.59, 1.78, 10.13], [5.81, 0.58, 0.54], [4.81, 6.88, 8.98], [6.6, 10.23, 10.2], [1.59, 7.77, 9.33], [2.25, 1.76, 11.54], [8.05, 10.08, 4.94], [4.25, 9.91, 10.04], [6.63, 8.82, 7.31], [7.43, 4.23, 0.57], [5.1, 9.4, 2.93], [9.61, 8.09, 2.32], [1.0, 8.86, 1.8], [4.52, 1.67, 10.61], [9.06, 1.53, 2.73], [7.55, 8.82, 0.14], [11.05, 8.88, 4.66], [4.34, 10.4, 0.8], [11.53, 5.27, 0.42], [2.39, 11.37, 1.89], [5.64, 6.06, 6.14], [5.42, 11.39, 5.98], [9.24, 9.36, 9.02], [10.2, 4.45, 7.81], [11.58, 2.67, 7.1], [7.72, 4.98, 5.16], [4.32, 11.54, 3.94], [1.86, 2.46, 5.93], [7.12, 2.83, 2.44], [2.8, 8.93, 3.46], [8.2, 6.42, 11.49], [1.39, 11.27, 4.92], [9.4, 4.21, 10.02], [0.74, 7.39, 11.58], [10.06, 7.86, 0.01], [1.04, 3.12, 9.93], [11.06, 10.91, 2.53], [0.71, 1.92, 2.95], [8.08, 9.9, 2.46], [10.38, 0.75, 9.12], [7.97, 2.81, 7.11], [2.86, 4.93, 8.93], [6.1, 4.46, 10.27], [10.93, 10.6, 6.65], [1.76, 0.44, 8.07], [10.31, 2.45, 0.18], [9.49, 6.18, 3.8], [0.74, 10.22, 9.18], [4.0, 0.27, 8.87], [1.07, 4.86, 4.09], [11.18, 6.67, 8.12], [5.69, 2.52, 7.75], [0.63, 11.54, 11.23]]}}, "density": {"method": "It's an input.", "g_per_cm3": 2.38}, "pressure": {"method": "The static pressure at that density, in r²SCAN+rVV10 by our DFT code.", "known_error": "It was within 1.5 GPa of VASP's in 19 films. It depends on the quench, and isn't a prediction of a deposited film's stress.", "gpa": -6.4}, "thermal_conductivity": {"method": "Calculated by the harmonic theory of Allen and Feldman, in r²SCAN+rVV10 without spin, by our plane-wave PAW DFT code. That relaxed the cell's atoms again at its volume, to 0.003 eV/Å, and found its force constants by perturbation theory, at 500 eV and the k-point (¼, ¼, ¼). They were interpolated to 4×4×4 wavevectors. The long-ranged forces of the Born charges are left out in this cell, where the filled and empty levels at that k-point, which may be a defect's, lie within 0.5 eV, and the levels there are smeared by 0.05 eV. A mode's diffusivity sums its couplings to the others by the heat flux, and we gave that sum's delta function a Gaussian's standard deviation of 1.3 meV, which is four spacings of the lower half of the modes. The modes have Bose–Einstein statistics, and the structure is frozen at every temperature. Anharmonicity, the long free paths of sound waves, any electrons' heat and a film's interfaces are left out.", "known_error": "It failed its check, and can read far too low. For 17 films of silicon nitride, silicon and carbon at room temperature, it gave a median 0.7 of the measured value, and 0.4 to 1.0 for eight in ten. It told them apart no better than one constant does. Hydrogenated silicon came out at a third of the measured value, and a bulk diamond-like carbon at under a tenth. Three carbon films read 0.8 to 1.5 at room temperature, and 0.4 to 0.9 at 100 K.", "cautions": ["Some of these results are doubtful; see the notes after them."], "at_300_k_w_per_m_k": 0.759, "along_x_y_and_z_at_300_k_w_per_m_k": [0.697, 0.761, 0.82], "by_temperature_w_per_m_k": {"100 K": 0.382, "150 K": 0.55, "200 K": 0.653, "250 K": 0.718, "300 K": 0.759, "400 K": 0.807, "500 K": 0.832, "600 K": 0.846}, "notes_on_the_results": {"cautions": ["In this cell, halving or doubling the Gaussian changes the value at 100 K by 14%."]}}, "run_times": ["r²SCAN+rVV10 relaxation, perturbation theory and Allen–Feldman sums in our DFT code (100 atoms): 612 s on 16 vCPUs (AMD EPYC)."]}